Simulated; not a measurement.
{"formula": "NaSrCrO4", "space_group": "P2_1/m", "property": "Bader charges", "method": {"name": "r²SCAN+U (U = 1 eV on Cr), with Bader's analysis of the density", "program": "our DFT code", "known_error": "In our tests on over 100 crystals, our DFT code's and VASP's mean charges of an element differed by 0.01 e in the median, and by about 0.3 e at most, in perchlorates, where our DFT code's match a calculation with all the electrons."}, "notes": ["Sites are numbered by element in the order of the structure's list, and are given only where an element's atoms differ by 0.05 e or more.", "A Bader charge is not an oxidation state: in a salt it's usually smaller, and in an alloy it also counts how the atoms share the space.", "Our own script averages the atoms' charges, and gives any maximum of the density on a bond between two like atoms of a non-metal or metalloid to those atoms.", "The remaining notes are on the crystal's structure and ground state.", "r²SCAN+U can choose the wrong magnetic order, or give one to a crystal that really has none."], "caution": "The crystal's structure or ground state is in some doubt; see the notes after the results.", "structure": {"cell": {"a": 5.645, "b": 5.76, "c": 6.739, "beta": 109.94}, "sites": [["Na", "2e", 0.1505, 0.25, 0.017], ["Sr", "2e", 0.2691, 0.25, 0.5566], ["Cr", "2e", 0.7253, 0.25, 0.1793], ["O", "2e", 0.5406, 0.25, 0.3315], ["O", "2e", 0.5912, 0.25, 0.9192], ["O", "4f", 0.0643, 0.5222, 0.7453]], "relaxed_in": "r²SCAN+U (U = 1 eV on Cr)", "starting_structure": "a calculated one from the Alexandria database"}, "values": {"mean_charges_e": {"Na": 0.89, "Sr": 1.65, "Cr": 2.05, "O": -1.15}, "charges_of_unlike_sites_e": {"O1": -1.16, "O2": -1.08, "O3": -1.18}, "mean_basin_volumes_Å3": {"Na": 8.7, "Sr": 17.3, "Cr": 7.5, "O": 17.4}}, "ground_state": {"method": "r²SCAN+U", "program": "our DFT code", "energy_above_hull_meV_per_atom": 26, "magnetic_order": "ferromagnetic", "kind_of_order_is_decided_in_this_method": false}, "notes_on_the_results": {"notes": ["The remaining notes are on the crystal's structure and ground state.", "The magnetic order is undecided, since the lowest states are too close to rank with confidence.", "The gap depends on the order: in r²SCAN+U and on the same k-points, another state, with opposed spins and no net moment, has a gap that is 0.12 eV wider.", "In our tests on oxides of tetravalent or pentavalent Cr, so narrow a gap in r²SCAN with a U was typically a quarter of HSE06's. So it may be several times too narrow, though the only one that we could set against measurement was too wide."]}, "run_times": {"this_property": ["Our DFT code, r²SCAN+U single point with Bader charges (14 atoms, 200 k-points, spin-polarised): 30 s on 16 vCPUs (Intel Xeon)."]}}